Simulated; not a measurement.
{"subject": "Diffusion of Mo along the Σ5 (210)[001] symmetric tilt boundary of Cu (fcc)", "series": ["Solutes and the host's own atoms diffusing along the Σ5 (210)[001] symmetric tilt boundary of Cu (fcc), in which the moving element changes", "Diffusion of Mo along grain boundaries of Cu (fcc), in which the boundary changes", "Diffusion of Mo along the Σ5 (210)[001] symmetric tilt boundary of metals, in which the host changes"], "method": "Plane-wave PAW r²SCAN, at a cutoff of 450 eV, with no spin–orbit coupling, zero-point energy, tunnelling or entropy. The periodic cell has 180 sites and one defect, 8.8 Å from its images. Its size is fixed, as are the atoms at its second boundary, 12.3 Å away. The perfect crystal's cell has 108 sites, and meshes that are about as dense. A learned potential proposed the defect's forms and the hops between them, some of several atoms at once, within about 4.5 Å of the boundary. An optimiser of ours then relaxed on r²SCAN's forces the forms that might be lowest, and the forms and saddles of the lowest routes, aiming at 0.03 eV/Å, on 4 k-points and with a Gaussian smearing of 0.25 eV. It passed by those of the host's hops that the potential, corrected by the case's DFT results, put about 0.3 eV or more under their route's top. Hops in which atoms pass from site to site in a ring round the cell were left out. Each relaxed hop was traced from end to end, in steps that move no atom by more than about 1 Å, so a short one may have no points but its ends and its top. No frequencies were calculated. Each energy is a single point on 27 k-points, with a search for lower electronic states, extrapolated from a smearing of 0.15 eV. There the program solves a few k-points and interpolates to the rest, and the search's trials take a coarser mesh. The other methods are such single points on r²SCAN's deciding structures, on 27 k-points, scaled to their own volume of Cu: PBEsol (360 eV, lengths × 0.9964) and RPBE (360 eV, lengths × 1.0269). Lengths, charges and moments are r²SCAN's. A route is a chain of hops that carries Mo on without end, at least partly along the named direction, and its migration barrier is its highest point over that defect's lowest form. A guest and its vacancy or extra atom travel together, within about half the cell's width, so routes on which they part are left out. Each activation energy counts from the lowest state in its own cell, so where the boundary binds the mover it can have a higher one than the crystal and still carry more. An activation energy adds the cost of forming that defect from the lowest state of Mo in the same cell, with the host's atoms taken from or given to the perfect crystal.", "known_errors": "In random cases without a gap, a second search, twice as hard and on another potential, changed the easiest direction's value by 0.03 eV on average (2% of the mean value), and by over 0.1 eV in 4 of 32, and the other direction's by 0.02 eV on average (1% of the mean value), and by over 0.1 eV in 3 of 32. In tests, mostly of metals' grain boundaries, a new search in a cell of about twice the area changed the easiest direction's value by 0.15 eV on average (8% of the mean value), and by over 0.1 eV in 7 of 12, and the other direction's by 0.13 eV on average (6% of the mean value), and by over 0.1 eV in 3 of 11. One ordered boundary or interface at 0 K isn't a real one, which is more disordered and has many routes.", "lab_check": "This sort missed its lab check, of activation energies in metals. Differences between guests in one metal were off by 0.41 eV, or 148% of their measured size. Differences between metals' self-diffusion were off by 0.50 eV, or 54% of their measured size. Most guests' measurements are of the triple product, which includes segregation, and were compared with the route's top over the guest in the perfect crystal. The median of three of our higher-energy boundaries stood for a polycrystal. Each was taken in its easiest direction, though a real polycrystal needs the harder ones too.", "clean_boundary": {"method": "r²SCAN", "crystal": "fcc", "sigma": 5, "disorientation_deg": 36.87, "energy_J_m2": 0.999, "excess_volume_A": 0.35, "work_of_separation_J_m2": 2.86, "roomiest_hole_radius_A": 2.02, "roomiest_hole_radius_in_the_bulk_A": 1.79, "repeat_in_coincidence_cells": 1, "found_by": "A search of 1,082 trials on interatomic potentials, ranked by the learned PET-MAD, varied the grains' slide, the boundary's number of atoms and its repeat, at the crystal's composition. r²SCAN relaxed the lowest candidates, and this is the lowest of those that ended soundly, or the simplest that ties with it."}, "doubts": ["Some of these results are doubtful; see the notes after them."], "in_the_perfect_crystal": [{"defect": "Mo on a site", "searched": {"PET-MAD": {"starts": 5, "forms": 1}, "r²SCAN": {"forms": 1}}, "forms": [{"form": "A", "Mo": {"neighbours_A": {"Cu": [2.57, 2.57, 2.57, 2.57, 2.57, 2.57, 2.57, 2.57, 2.57, 2.57, 2.57, 2.57]}, "next_atom_beyond_those_A": 3.57, "Voronoi_volume_A3": 12.0, "from_the_nearest_Cu_site_A": 0.0, "Bader_charge_e": 0.55, "moment_muB": 0.0}, "over_the_lowest_form_eV": {"r²SCAN": 0.0}}], "lowest_form_over_the_lowest_state_of_Mo_here_eV": {"r²SCAN": 0.0, "PBEsol": 0.0, "RPBE": 0.0}}, {"defect": "Mo in place of Cu, with one Cu vacancy", "searched": {"PET-MAD": {"starts": 20, "forms": 6, "paths": 9}, "r²SCAN": {"forms": 6, "paths": 2}}, "forms": [{"form": "A", "Mo": {"neighbours_A": {"Cu": [2.56, 2.57, 2.57, 2.57, 2.57, 2.57, 2.57, 2.58, 2.58, 2.58, 2.58, 2.58]}, "next_atom_beyond_those_A": 3.56, "Voronoi_volume_A3": 12.1, "from_the_nearest_Cu_site_A": 0.02, "Bader_charge_e": 0.55, "moment_muB": 0.0}, "emptiest_Cu_site_before_it_was_emptied": {"neighbours_A": {"Cu": [2.53, 2.53, 2.53, 2.53, 2.53, 2.53, 2.53, 2.53, 2.53, 2.53, 2.53, 2.53]}, "next_atom_beyond_those_A": 3.58, "Voronoi_volume_A3": 11.4}, "nearest_atom_to_that_site_now_A": 2.47, "Mo_to_that_A": 4.36, "over_the_lowest_form_eV": {"r²SCAN": 0.0}}, {"form": "B", "Mo": {"neighbours_A": {"Cu": [2.56, 2.57, 2.57, 2.57, 2.57, 2.57, 2.57, 2.57, 2.57, 2.57, 2.57, 2.57]}, "next_atom_beyond_those_A": 3.57, "Voronoi_volume_A3": 12.0, "from_the_nearest_Cu_site_A": 0.0, "Bader_charge_e": 0.54, "moment_muB": 0.08}, "emptiest_Cu_site_before_it_was_emptied": {"neighbours_A": {"Cu": [2.53, 2.53, 2.53, 2.53, 2.53, 2.53, 2.53, 2.53, 2.53, 2.53, 2.53, 2.53]}, "next_atom_beyond_those_A": 3.58, "Voronoi_volume_A3": 11.4}, "nearest_atom_to_that_site_now_A": 2.49, "Mo_to_that_A": 3.58, "over_the_lowest_form_eV": {"r²SCAN": 0.06}}, {"form": "C", "Mo": {"neighbours_A": {"Cu": [2.53, 2.53, 2.53, 2.53, 2.57, 2.57, 2.61, 2.61, 2.61, 2.61, 2.63]}, "next_atom_beyond_those_A": 3.44, "Voronoi_volume_A3": 13.1, "from_the_nearest_Cu_site_A": 0.12, "Bader_charge_e": 0.58, "moment_muB": 0.87}, "emptiest_Cu_site_before_it_was_emptied": {"neighbours_A": {"Cu": [2.53, 2.53, 2.53, 2.53, 2.53, 2.53, 2.53, 2.53, 2.53, 2.53, 2.53, 2.53]}, "next_atom_beyond_those_A": 3.58, "Voronoi_volume_A3": 11.4}, "nearest_atom_to_that_site_now_A": 2.4, "Mo_to_that_A": 2.4, "over_the_lowest_form_eV": {"r²SCAN": 0.06}}, {"form": "D", "Mo": {"neighbours_A": {"Cu": [2.56, 2.57, 2.57, 2.57, 2.57, 2.57, 2.58, 2.58, 2.58, 2.58, 2.59, 2.6]}, "next_atom_beyond_those_A": 3.56, "Voronoi_volume_A3": 12.1, "from_the_nearest_Cu_site_A": 0.02, "Bader_charge_e": 0.56, "moment_muB": 0.46}, "emptiest_Cu_site_before_it_was_emptied": {"neighbours_A": {"Cu": [2.53, 2.53, 2.53, 2.53, 2.53, 2.53, 2.53, 2.53, 2.53, 2.53, 2.53, 2.53]}, "next_atom_beyond_those_A": 3.58, "Voronoi_volume_A3": 11.4}, "nearest_atom_to_that_site_now_A": 2.43, "Mo_to_that_A": 5.03, "over_the_lowest_form_eV": {"r²SCAN": 0.07}}], "lowest_form_over_the_lowest_state_of_Mo_here_eV": {"r²SCAN": 1.12, "PBEsol": 1.21, "RPBE": 0.97}, "main_hops": [{"hop": 1, "between_forms": ["C", "C"], "atoms_that_move_A": [["Mo", 2.28]], "Mo_at_the_top": {"neighbours_A": {"Cu": [2.43, 2.43, 2.43, 2.44, 2.75, 2.76, 2.76, 2.76]}, "next_atom_beyond_those_A": 3.27, "Voronoi_volume_A3": 15.1, "Bader_charge_e": 0.64, "moment_muB": 1.7}, "top_over_its_two_ends_eV": {"r²SCAN": [0.79, 0.79]}, "top_over_the_lowest_form_eV": {"r²SCAN": 0.86}}], "lowest_route_in_any_direction": {"hops_in_a_repeat": 5, "repeat_A": 2.53, "highest_hop": 1, "migration_barrier_eV": {"r²SCAN": 0.86, "PBEsol": 0.96, "RPBE": 0.9}}}, {"defect": "Mo as an interstitial, or on a site beside an interstitial Cu atom", "not_calculated": "The learned potential put this defect's forms, and any routes that it found, over 1 eV above another's."}], "at_the_boundary": [{"defect": "Mo on a site", "searched": {"PET-MAD": {"starts": 22, "forms": 6}, "r²SCAN": {"forms": 3}}, "forms": [{"form": "A", "Mo": {"height_A": 0.0, "neighbours_A": {"Cu": [2.63, 2.64, 2.64, 2.65, 2.68, 2.68, 2.68, 2.68, 2.69, 2.69, 2.71, 2.71]}, "next_atom_beyond_those_A": 3.48, "Voronoi_volume_A3": 14.0, "from_the_nearest_Cu_site_A": 0.01, "Bader_charge_e": 0.62, "moment_muB": 1.4}, "over_the_lowest_form_eV": {"r²SCAN": 0.0}}, {"form": "B", "Mo": {"height_A": 1.42, "neighbours_A": {"Cu": [2.51, 2.51, 2.56, 2.62, 2.63, 2.64, 2.68, 2.69, 2.75, 2.76, 2.82, 3.07]}, "next_atom_beyond_those_A": 3.23, "Voronoi_volume_A3": 13.7, "from_the_nearest_Cu_site_A": 0.31, "Bader_charge_e": 0.63, "moment_muB": 1.1}, "over_the_lowest_form_eV": {"r²SCAN": 0.05}}], "lowest_form_over_the_lowest_state_of_Mo_here_eV": {"r²SCAN": 0.0, "PBEsol": 0.0, "RPBE": 0.0}}, {"defect": "Mo in place of Cu, with one Cu vacancy", "searched": {"PET-MAD": {"starts": 219, "forms": 175, "paths": 192}, "r²SCAN": {"forms": 17, "paths": 8, "further_tops_looked_at": 7}}, "forms": [{"form": "A", "Mo": {"height_A": 0.02, "neighbours_A": {"Cu": [2.62, 2.64, 2.7, 2.77, 2.78, 2.78, 2.79, 2.8, 2.81, 3.02, 3.03, 3.05, 3.05, 3.29, 3.32]}, "next_atom_beyond_those_A": 3.74, "Voronoi_volume_A3": 15.5, "from_the_nearest_Cu_site_A": 1.12, "Bader_charge_e": 0.63, "moment_muB": 2.19}, "emptiest_Cu_site_before_it_was_emptied": {"height_A": 1.13, "neighbours_A": {"Cu": [2.27, 2.4, 2.44, 2.44, 2.45, 2.45, 2.47, 2.62, 2.62, 2.7]}, "next_atom_beyond_those_A": 3.44, "Voronoi_volume_A3": 11.8}, "nearest_atom_to_that_site_now_A": 1.15, "Mo_to_that_A": 1.15, "over_the_lowest_form_eV": {"r²SCAN": 0.0}}, {"form": "B", "Mo": {"height_A": 1.24, "neighbours_A": {"Cu": [2.64, 2.66, 2.66, 2.68, 2.71, 2.72, 2.76, 2.78, 2.81, 2.84, 2.85, 2.9, 2.92, 3.0, 3.01]}, "next_atom_beyond_those_A": 3.36, "Voronoi_volume_A3": 14.4, "from_the_nearest_Cu_site_A": 0.55, "Bader_charge_e": 0.68, "moment_muB": 1.58}, "emptiest_Cu_site_before_it_was_emptied": {"height_A": 1.13, "neighbours_A": {"Cu": [2.27, 2.4, 2.44, 2.44, 2.45, 2.45, 2.47, 2.62, 2.62, 2.7]}, "next_atom_beyond_those_A": 3.44, "Voronoi_volume_A3": 11.8}, "nearest_atom_to_that_site_now_A": 1.61, "Mo_to_that_A": 4.54, "host_atoms_well_off_their_sites": 2, "over_the_lowest_form_eV": {"r²SCAN": 0.11}}, {"form": "C", "Mo": {"height_A": 1.24, "neighbours_A": {"Cu": [2.55, 2.59, 2.62, 2.65, 2.65, 2.68, 2.69, 2.71, 2.87, 2.93, 2.98, 3.01, 3.02, 3.08, 3.22]}, "next_atom_beyond_those_A": 3.73, "Voronoi_volume_A3": 14.4, "from_the_nearest_Cu_site_A": 0.58, "Bader_charge_e": 0.64, "moment_muB": 1.56}, "emptiest_Cu_site_before_it_was_emptied": {"height_A": 1.13, "neighbours_A": {"Cu": [2.27, 2.4, 2.44, 2.44, 2.45, 2.45, 2.47, 2.62, 2.62, 2.7]}, "next_atom_beyond_those_A": 3.44, "Voronoi_volume_A3": 11.8}, "nearest_atom_to_that_site_now_A": 1.78, "Mo_to_that_A": 2.02, "over_the_lowest_form_eV": {"r²SCAN": 0.12}}, {"form": "D", "Mo": {"height_A": 1.23, "neighbours_A": {"Cu": [2.56, 2.58, 2.59, 2.63, 2.64, 2.73, 2.75, 2.77, 2.86, 2.88, 2.98, 2.98, 3.08, 3.13]}, "next_atom_beyond_those_A": 3.33, "Voronoi_volume_A3": 14.6, "from_the_nearest_Cu_site_A": 0.53, "Bader_charge_e": 0.66, "moment_muB": 1.48}, "emptiest_Cu_site_before_it_was_emptied": {"height_A": 1.13, "neighbours_A": {"Cu": [2.27, 2.4, 2.44, 2.44, 2.45, 2.45, 2.47, 2.62, 2.62, 2.7]}, "next_atom_beyond_those_A": 3.44, "Voronoi_volume_A3": 11.8}, "nearest_atom_to_that_site_now_A": 1.63, "Mo_to_that_A": 2.68, "host_atoms_well_off_their_sites": 1, "over_the_lowest_form_eV": {"r²SCAN": 0.22}}, {"form": "E", "Mo": {"height_A": 1.28, "neighbours_A": {"Cu": [2.42, 2.43, 2.6, 2.62, 2.64, 2.67, 2.68, 2.69, 2.76, 2.8, 2.8]}, "next_atom_beyond_those_A": 3.03, "Voronoi_volume_A3": 13.5, "from_the_nearest_Cu_site_A": 0.64, "Bader_charge_e": 0.59, "moment_muB": 0.74}, "emptiest_Cu_site_before_it_was_emptied": {"height_A": 1.13, "neighbours_A": {"Cu": [2.27, 2.4, 2.44, 2.44, 2.45, 2.45, 2.47, 2.62, 2.62, 2.7]}, "next_atom_beyond_those_A": 3.44, "Voronoi_volume_A3": 11.8}, "nearest_atom_to_that_site_now_A": 1.25, "Mo_to_that_A": 3.82, "host_atoms_well_off_their_sites": 4, "over_the_lowest_form_eV": {"r²SCAN": 0.78}}, {"form": "F", "Mo": {"height_A": 0.93, "neighbours_A": {"Cu": [2.34, 2.52, 2.52, 2.54, 2.58, 2.61, 2.61, 2.63, 2.7, 2.72, 2.94]}, "next_atom_beyond_those_A": 3.28, "Voronoi_volume_A3": 13.0, "from_the_nearest_Cu_site_A": 0.3, "Bader_charge_e": 0.57, "moment_muB": -0.0}, "emptiest_Cu_site_before_it_was_emptied": {"height_A": 1.13, "neighbours_A": {"Cu": [2.27, 2.4, 2.44, 2.44, 2.45, 2.45, 2.47, 2.62, 2.62, 2.7]}, "next_atom_beyond_those_A": 3.44, "Voronoi_volume_A3": 11.8}, "nearest_atom_to_that_site_now_A": 1.48, "Mo_to_that_A": 4.18, "host_atoms_well_off_their_sites": 1, "over_the_lowest_form_eV": {"r²SCAN": 0.83}}, {"form": "G", "Mo": {"height_A": 0.94, "neighbours_A": {"Cu": [2.35, 2.52, 2.53, 2.53, 2.54, 2.59, 2.6, 2.65, 2.69, 2.69, 3.0]}, "next_atom_beyond_those_A": 3.38, "Voronoi_volume_A3": 12.9, "from_the_nearest_Cu_site_A": 0.29, "Bader_charge_e": 0.56, "moment_muB": 0.0}, "emptiest_Cu_site_before_it_was_emptied": {"height_A": 1.13, "neighbours_A": {"Cu": [2.27, 2.4, 2.44, 2.44, 2.45, 2.45, 2.47, 2.62, 2.62, 2.7]}, "next_atom_beyond_those_A": 3.44, "Voronoi_volume_A3": 11.8}, "nearest_atom_to_that_site_now_A": 1.61, "Mo_to_that_A": 4.17, "over_the_lowest_form_eV": {"r²SCAN": 0.88}}], "lowest_form_over_the_lowest_state_of_Mo_here_eV": {"r²SCAN": 0.13, "PBEsol": 0.25, "RPBE": 0.23}, "main_hops": [{"hop": 1, "between_forms": ["one that isn't listed", "E"], "atoms_that_move_A": [["Mo", 1.41], ["Cu", 1.14], ["Cu", 1.05], ["Cu", 0.94]], "Mo_at_the_top": {"height_A": 1.22, "neighbours_A": {"Cu": [2.43, 2.44, 2.53, 2.55, 2.56, 2.59, 2.67, 2.75, 2.79, 3.01, 3.03]}, "next_atom_beyond_those_A": 3.2, "Voronoi_volume_A3": 13.7, "Bader_charge_e": 0.6, "moment_muB": 0.95}, "top_over_the_lowest_form_eV": {"r²SCAN": 0.84}}, {"hop": 2, "between_forms": ["C", "G"], "atoms_that_move_A": [["Cu", 2.05], ["Mo", 1.86], ["Cu", 0.81]], "Mo_at_the_top": {"height_A": 0.94, "neighbours_A": {"Cu": [2.35, 2.52, 2.53, 2.53, 2.54, 2.59, 2.6, 2.65, 2.69, 2.69, 3.0]}, "next_atom_beyond_those_A": 3.38, "Voronoi_volume_A3": 12.9, "Bader_charge_e": 0.56, "moment_muB": -0.0}, "top": "Its higher end, as no barrier was found between the two.", "top_over_its_two_ends_eV": {"r²SCAN": [0.76, 0.0]}, "top_over_the_lowest_form_eV": {"r²SCAN": 0.88}}, {"hop": 3, "between_forms": ["one that isn't listed", "G"], "atoms_that_move_A": [["Cu", 1.53], ["Cu", 1.52], ["Cu", 1.03]], "Cu_at_the_top": {"height_A": 1.55, "neighbours_A": {"Cu": [2.37, 2.43, 2.5, 2.51, 2.51, 2.6, 2.64, 2.68, 2.68, 2.7, 2.79, 3.05]}, "next_atom_beyond_those_A": 3.39, "Voronoi_volume_A3": 12.6, "Bader_charge_e": 0.05, "moment_muB": 0.0}, "top_over_the_lowest_form_eV": {"r²SCAN": 0.88}}, {"hop": 4, "between_forms": ["E", "F"], "atoms_that_move_A": [["Cu", 1.0]], "Cu_at_the_top": {"height_A": 1.36, "neighbours_A": {"Cu": [2.36, 2.37, 2.4, 2.46, 2.54, 2.61, 2.73, 2.82, 2.92], "Mo": [2.56]}, "next_atom_beyond_those_A": 3.15, "Voronoi_volume_A3": 12.9, "Bader_charge_e": -0.07, "moment_muB": 0.03}, "top_over_its_two_ends_eV": {"r²SCAN": [0.18, 0.13]}, "top_over_the_lowest_form_eV": {"r²SCAN": 0.96}}, {"hop": 5, "between_forms": ["G", "D"], "atoms_that_move_A": [["Mo", 2.9], ["Cu", 2.82], ["Cu", 1.14]], "Mo_at_the_top": {"height_A": 1.16, "neighbours_A": {"Cu": [2.4, 2.42, 2.48, 2.5, 2.55, 2.56, 2.58, 2.75, 2.8]}, "next_atom_beyond_those_A": 3.01, "Voronoi_volume_A3": 13.1, "Bader_charge_e": 0.54, "moment_muB": 0.49}, "top_over_its_two_ends_eV": {"r²SCAN": [0.34, 1.0]}, "top_over_the_lowest_form_eV": {"r²SCAN": 1.22}}], "lowest_route_along_[001]": {"highest_hop": 4, "migration_barrier_eV": {"r²SCAN": 0.96, "PBEsol": 0.81, "RPBE": 0.63}}, "lowest_route_along_[1-20]": {"highest_hop": 5, "migration_barrier_eV": {"r²SCAN": 1.22, "PBEsol": 1.09, "RPBE": 0.85}}}, {"defect": "Mo as an interstitial, or on a site beside an interstitial Cu atom", "searched": {"PET-MAD": {"starts": 146, "forms": 54, "paths": 731}, "r²SCAN": {"forms": 17, "paths": 10, "further_tops_looked_at": 11}}, "forms": [{"form": "A", "Mo": {"height_A": 0.0, "neighbours_A": {"Cu": [2.64, 2.64, 2.64, 2.66, 2.66, 2.72, 2.72, 2.73, 2.73, 2.74, 2.75, 2.79, 2.8]}, "next_atom_beyond_those_A": 3.5, "Voronoi_volume_A3": 14.1, "from_the_nearest_Cu_site_A": 0.07, "Bader_charge_e": 0.66, "moment_muB": 1.36}, "Cu_atom_farthest_off_a_site": {"height_A": 0.0, "neighbours_A": {"Cu": [2.29, 2.29, 2.33, 2.33, 2.35, 2.35, 2.35, 2.57, 2.83, 2.84], "Mo": [2.64]}, "next_atom_beyond_those_A": 3.65, "Voronoi_volume_A3": 10.5, "from_the_nearest_Cu_site_A": 2.0}, "Mo_to_that_A": 2.64, "host_atoms_well_off_their_sites": 1, "over_the_lowest_form_eV": {"r²SCAN": 0.0}}, {"form": "B", "Mo": {"height_A": 0.0, "neighbours_A": {"Cu": [2.64, 2.64, 2.65, 2.65, 2.66, 2.71, 2.71, 2.73, 2.73, 2.74, 2.74, 2.8, 2.8]}, "next_atom_beyond_those_A": 3.52, "Voronoi_volume_A3": 14.1, "from_the_nearest_Cu_site_A": 0.06, "Bader_charge_e": 0.66, "moment_muB": 1.35}, "Cu_atom_farthest_off_a_site": {"height_A": 0.0, "neighbours_A": {"Cu": [2.29, 2.29, 2.33, 2.33, 2.35, 2.35, 2.35, 2.58, 2.84, 2.85], "Mo": [2.64]}, "next_atom_beyond_those_A": 3.65, "Voronoi_volume_A3": 10.5, "from_the_nearest_Cu_site_A": 2.01}, "Mo_to_that_A": 2.64, "host_atoms_well_off_their_sites": 1, "over_the_lowest_form_eV": {"r²SCAN": 0.03}}, {"form": "C", "Mo": {"height_A": 0.0, "neighbours_A": {"Cu": [2.57, 2.65, 2.65, 2.66, 2.66, 2.66, 2.66, 2.72, 2.72, 2.72, 2.72, 2.73, 2.74]}, "next_atom_beyond_those_A": 3.55, "Voronoi_volume_A3": 13.5, "from_the_nearest_Cu_site_A": 0.14, "Bader_charge_e": 0.62, "moment_muB": 1.08}, "Cu_atom_farthest_off_a_site": {"height_A": 0.0, "neighbours_A": {"Cu": [2.23, 2.23, 2.4, 2.4, 2.4, 2.4, 2.45, 2.45], "Mo": [2.57]}, "next_atom_beyond_those_A": 3.16, "Voronoi_volume_A3": 10.8, "from_the_nearest_Cu_site_A": 1.82}, "Mo_to_that_A": 2.57, "host_atoms_well_off_their_sites": 1, "over_the_lowest_form_eV": {"r²SCAN": 0.24}}, {"form": "D", "Mo": {"height_A": 1.08, "neighbours_A": {"Cu": [2.41, 2.46, 2.47, 2.48, 2.54, 2.56, 2.6, 2.62, 2.68, 2.74, 2.85]}, "next_atom_beyond_those_A": 3.28, "Voronoi_volume_A3": 12.7, "from_the_nearest_Cu_site_A": 0.23, "Bader_charge_e": 0.55, "moment_muB": 0.0}, "Cu_atom_farthest_off_a_site": {"height_A": 0.05, "neighbours_A": {"Cu": [2.23, 2.27, 2.35, 2.36, 2.41, 2.45, 2.49, 2.55], "Mo": [2.46]}, "next_atom_beyond_those_A": 3.01, "Voronoi_volume_A3": 10.8, "from_the_nearest_Cu_site_A": 1.84}, "Mo_to_that_A": 2.46, "host_atoms_well_off_their_sites": 1, "over_the_lowest_form_eV": {"r²SCAN": 0.8}}], "lowest_form_over_the_lowest_state_of_Mo_here_eV": {"r²SCAN": 0.1, "PBEsol": 0.11, "RPBE": 0.1}, "main_hops": [{"hop": 1, "between_forms": ["one that isn't listed", "one that isn't listed"], "atoms_that_move_A": [["Cu", 2.31], ["Cu", 2.31]], "Cu_at_the_top": {"height_A": 0.38, "neighbours_A": {"Cu": [2.26, 2.31, 2.34, 2.46, 2.46, 2.47, 2.47, 2.51, 2.73]}, "next_atom_beyond_those_A": 2.99, "Voronoi_volume_A3": 11.6, "Bader_charge_e": -0.06, "moment_muB": -0.0}, "top_over_the_lowest_form_eV": {"r²SCAN": 1.44}}, {"hop": 2, "between_forms": ["one that isn't listed", "one that isn't listed"], "atoms_that_move_A": [["Cu", 2.56], ["Cu", 2.41], ["Cu", 1.0]], "Cu_at_the_top": {"height_A": 0.91, "neighbours_A": {"Cu": [2.22, 2.42, 2.48, 2.49, 2.52, 2.56, 2.64, 2.78, 2.89], "Mo": [2.35]}, "next_atom_beyond_those_A": 3.26, "Voronoi_volume_A3": 12.1, "Bader_charge_e": -0.12, "moment_muB": 0.05}, "top_over_the_lowest_form_eV": {"r²SCAN": 1.49}}, {"hop": 3, "between_forms": ["D", "C"], "atoms_that_move_A": [["Mo", 2.57], ["Cu", 2.53], ["Cu", 2.48], ["Cu", 2.47], ["Cu", 2.44], ["Cu", 1.99]], "Mo_at_the_top": {"height_A": 0.56, "neighbours_A": {"Cu": [2.36, 2.47, 2.56, 2.58, 2.61, 2.75, 2.82, 2.85, 2.9, 2.99, 3.0]}, "next_atom_beyond_those_A": 3.07, "Voronoi_volume_A3": 14.4, "Bader_charge_e": 0.66, "moment_muB": 1.2}, "top_over_its_two_ends_eV": {"r²SCAN": [0.73, 1.3]}, "top_over_the_lowest_form_eV": {"r²SCAN": 1.53}}], "lowest_route_along_[001]": {"highest_hop": 3, "migration_barrier_eV": {"r²SCAN": 1.53, "PBEsol": 1.55, "RPBE": 1.33}}, "lowest_route_along_[1-20]": {"highest_hop": 3, "migration_barrier_eV": {"r²SCAN": 1.53, "PBEsol": 1.55, "RPBE": 1.33}}}], "result": {"in the perfect crystal": {"carried_in_r²SCAN_by": "Mo in place of Cu, with one Cu vacancy", "activation_energy_eV": {"r²SCAN": 1.97, "PBEsol": 2.17, "RPBE": 1.87}}, "along [001]": {"carried_in_r²SCAN_by": "Mo in place of Cu, with one Cu vacancy", "activation_energy_eV": {"r²SCAN": 1.1, "PBEsol": 1.06, "RPBE": 0.86}}, "along [1-20]": {"carried_in_r²SCAN_by": "Mo in place of Cu, with one Cu vacancy", "activation_energy_eV": {"r²SCAN": 1.35, "PBEsol": 1.34, "RPBE": 1.08}}, "segregation_energy_eV_negative_if_bound": {"r²SCAN": -0.39, "PBEsol": -0.35, "RPBE": -0.2}, "easiest_top_over_the_lowest_state_in_the_perfect_crystal_eV": {"r²SCAN": 0.7, "PBEsol": 0.7, "RPBE": 0.66}, "easiest_direction_less_the_perfect_crystal_eV": {"r²SCAN": -0.88, "PBEsol": -1.12, "RPBE": -1.01}, "agreement": "The methods agree on the sign. In r²SCAN, PBEsol and RPBE the activation energy is lower along the boundary. They span 0.24 eV, or 21% of the largest.", "with_the_segregation_energy_counted": {"about": "That difference plus the segregation energy is the change in the activation energy of the flux of Mo, while it's dilute and in equilibrium with the perfect crystal. A strongly bound one soon fills its sites, and then gains less.", "easiest_direction_less_the_perfect_crystal_eV": {"r²SCAN": -1.27, "PBEsol": -1.47, "RPBE": -1.22}, "agreement": "The methods agree on the sign. In r²SCAN, PBEsol and RPBE that flux has a lower activation energy along the boundary. They span 0.25 eV, or 17% of the largest."}, "log10_rates": {"about": "The common logarithm of (kT/h) exp(−E/kT), per second, with that activation energy as E. The prefactor is assumed, and entropies and correlation are left out, so it may be off by a few powers of ten.", "at_100_C": {"easiest direction": {"r²SCAN": -2.0, "PBEsol": -1.4, "RPBE": 1.3, "spread": 3.3}, "perfect crystal": {"r²SCAN": -13.7, "PBEsol": -16.4, "RPBE": -12.4, "spread": 4.0}}, "at_400_C": {"easiest direction": {"r²SCAN": 4.9, "PBEsol": 5.2, "RPBE": 6.7, "spread": 1.8}, "perfect crystal": {"r²SCAN": -1.6, "PBEsol": -3.1, "RPBE": -0.9, "spread": 2.2}}}}, "structures": {"of": "Mo in place of Cu, with one Cu vacancy, at the boundary, relaxed in r²SCAN", "cell_A": [[10.727, 0.0, 0.0], [3.5757, 7.9954, 0.0], [0.0, 0.0, 24.6857]], "boundary_at_z_A": 12.34, "symbols": "Cu Cu Cu Cu Cu Cu Cu Cu Cu Cu Cu Cu Cu Cu Cu Cu Cu Cu Cu Cu Cu Cu Cu Cu Cu Cu Cu Cu Cu Cu Cu Cu Cu Cu Cu Cu Cu Cu Cu Cu Cu Cu Cu Cu Cu Cu Cu Cu Cu Cu Cu Cu Cu Cu Cu Cu Cu Cu Cu Cu Cu Cu Cu Cu Cu Cu Cu Cu Cu Cu Cu Cu Cu Cu Cu Cu Cu Cu Cu Cu Cu Cu Cu Cu Cu Cu Cu Cu Cu Cu Cu Cu Cu Cu Cu Cu Cu Cu Cu Cu Cu Cu Cu Cu Cu Cu Cu Cu Cu Cu Cu Cu Cu Cu Cu Cu Cu Cu Cu Cu Cu Cu Cu Cu Cu Cu Cu Cu Cu Cu Cu Cu Cu Cu Cu Cu Cu Cu Cu Cu Cu Cu Cu Cu Cu Cu Cu Cu Cu Cu Cu Cu Cu Cu Cu Cu Cu Cu Cu Cu Cu Cu Cu Cu Cu Cu Cu Cu Cu Cu Cu Cu Cu Cu Cu Cu Cu Cu Mo", "lowest_form_A": [[-0.89, 3.9, 0.0], [0.89, 2.36, 1.13], [2.68, 0.77, 1.67], [2.68, 0.77, 23.01], [0.89, 2.36, 23.55], [2.68, 3.9, 0.0], [4.47, 2.36, 1.13], [6.26, 0.77, 1.67], [6.26, 0.77, 23.01], [4.47, 2.36, 23.55], [0.89, 7.9, 0.0], [2.68, 6.36, 1.13], [4.47, 4.77, 1.67], [4.47, 4.77, 23.01], [2.68, 6.36, 23.55], [6.26, 3.9, 0.0], [8.04, 2.36, 1.13], [9.83, 0.77, 1.67], [9.83, 0.77, 23.01], [8.04, 2.36, 23.55], [4.47, 7.9, 0.0], [6.26, 6.36, 1.13], [8.04, 4.77, 1.67], [8.04, 4.77, 23.01], [6.26, 6.36, 23.55], [8.04, 7.9, 0.0], [9.83, 6.36, 1.13], [11.62, 4.77, 1.67], [11.62, 4.77, 23.01], [9.83, 6.36, 23.55], [-0.89, 3.21, 2.58], [0.89, 1.57, 3.41], [0.89, 3.99, 4.18], [-0.88, 2.4, 5.0], [0.89, 0.79, 5.81], [0.9, 3.19, 6.63], [2.64, 1.59, 7.44], [0.89, -0.01, 8.25], [0.89, 2.39, 9.13], [2.57, 0.79, 9.94], [-0.83, 3.17, 10.82], [2.9, -0.1, 12.34], [2.61, 3.18, 13.85], [-0.83, 3.18, 13.86], [2.57, 0.79, 14.74], [0.89, 2.39, 15.55], [0.89, -0.01, 16.44], [2.64, 1.59, 17.24], [0.9, 3.19, 18.06], [0.89, 0.79, 18.88], [-0.88, 2.4, 19.68], [0.89, 3.99, 20.5], [0.89, 1.57, 21.27], [-0.89, 3.21, 22.11], [2.68, 3.21, 2.57], [4.47, 1.57, 3.42], [4.46, 3.98, 4.18], [2.67, 2.39, 5.0], [4.45, 0.8, 5.8], [4.45, 3.19, 6.59], [6.25, 1.6, 7.4], [4.43, 0.01, 8.2], [4.42, 2.41, 8.97], [6.25, 0.78, 9.77], [2.61, 3.18, 10.83], [4.47, 1.61, 11.21], [6.23, 0.05, 12.34], [4.47, 1.61, 13.47], [6.25, 0.79, 14.92], [4.42, 2.41, 15.72], [4.43, 0.01, 16.48], [6.25, 1.6, 17.29], [4.45, 3.19, 18.09], [4.45, 0.8, 18.88], [2.67, 2.39, 19.69], [4.46, 3.99, 20.51], [4.46, 1.57, 21.27], [2.68, 3.21, 22.11], [0.89, 7.21, 2.57], [2.68, 5.57, 3.41], [2.68, 7.99, 4.17], [0.9, 6.4, 4.99], [2.68, 4.78, 5.81], [2.69, 7.2, 6.58], [4.46, 5.58, 7.4], [2.66, 3.99, 8.24], [2.7, 6.43, 8.97], [4.46, 4.76, 9.8], [0.85, 7.19, 10.62], [2.69, 5.62, 11.2], [4.5, 4.07, 12.34], [2.68, 5.62, 13.48], [0.85, 7.19, 14.07], [4.46, 4.76, 14.88], [2.7, 6.43, 15.72], [2.66, 3.99, 16.44], [4.46, 5.58, 17.29], [2.69, 7.2, 18.1], [2.68, 4.78, 18.88], [0.9, 6.4, 19.7], [2.68, 7.99, 20.52], [2.68, 5.57, 21.27], [0.89, 7.21, 22.12], [6.26, 3.2, 2.57], [8.05, 1.58, 3.42], [8.05, 3.99, 4.18], [6.26, 2.39, 4.99], [8.06, 0.8, 5.81], [8.06, 3.19, 6.59], [9.87, 1.58, 7.44], [8.08, 0.01, 8.22], [8.09, 2.4, 8.97], [9.94, 0.78, 9.95], [6.26, 3.19, 10.66], [8.04, 1.6, 11.21], [9.62, -0.09, 12.34], [8.04, 1.6, 13.47], [6.25, 3.19, 14.02], [9.94, 0.78, 14.73], [8.08, 2.4, 15.72], [8.08, 0.01, 16.47], [9.87, 1.59, 17.24], [8.06, 3.19, 18.09], [8.06, 0.8, 18.88], [6.26, 2.39, 19.69], [8.05, 3.99, 20.51], [8.05, 1.58, 21.27], [6.26, 3.2, 22.11], [4.47, 7.2, 2.57], [6.26, 5.57, 3.41], [6.25, 7.99, 4.17], [4.47, 6.39, 4.98], [6.25, 4.78, 5.8], [6.24, 7.19, 6.58], [8.03, 5.59, 7.39], [6.25, 3.98, 8.21], [6.23, 6.42, 8.96], [8.06, 4.74, 9.77], [4.49, 7.22, 10.87], [6.29, 5.58, 11.2], [8.03, 4.05, 12.34], [6.29, 5.58, 13.48], [4.49, 7.21, 13.81], [8.06, 4.74, 14.91], [6.23, 6.42, 15.72], [6.25, 3.98, 16.48], [8.03, 5.59, 17.3], [6.24, 7.19, 18.11], [6.25, 4.78, 18.88], [4.47, 6.39, 19.7], [6.25, 7.99, 20.52], [6.26, 5.56, 21.27], [4.47, 7.2, 22.12], [8.05, 7.2, 2.57], [9.83, 5.57, 3.42], [9.83, 7.99, 4.17], [8.04, 6.4, 4.99], [9.84, 4.8, 5.81], [9.83, 7.21, 6.58], [11.63, 5.6, 7.4], [9.86, 3.98, 8.23], [9.83, 6.41, 8.92], [11.61, 4.79, 9.8], [8.05, 7.19, 10.58], [9.79, 5.63, 11.21], [11.6, 4.3, 12.34], [9.79, 5.63, 13.48], [8.05, 7.2, 14.1], [11.61, 4.79, 14.89], [9.82, 6.41, 15.77], [9.85, 3.98, 16.46], [11.63, 5.6, 17.29], [9.83, 7.21, 18.11], [9.84, 4.79, 18.87], [8.04, 6.4, 19.7], [9.83, 8.0, 20.51], [9.84, 5.57, 21.27], [8.04, 7.2, 22.12], [0.9, 1.6, 12.36]], "top_of_the_easiest_route_A": [[-0.89, 3.9, 0.0], [0.89, 2.36, 1.13], [2.68, 0.77, 1.67], [2.68, 0.77, 23.01], [0.89, 2.36, 23.55], [2.68, 3.9, 0.0], [4.47, 2.36, 1.13], [6.26, 0.77, 1.67], [6.26, 0.77, 23.01], [4.47, 2.36, 23.55], [0.89, 7.9, 0.0], [2.68, 6.36, 1.13], [4.47, 4.77, 1.67], [4.47, 4.77, 23.01], [2.68, 6.36, 23.55], [6.26, 3.9, 0.0], [8.04, 2.36, 1.13], [9.83, 0.77, 1.67], [9.83, 0.77, 23.01], [8.04, 2.36, 23.55], [4.47, 7.9, 0.0], [6.26, 6.36, 1.13], [8.04, 4.77, 1.67], [8.04, 4.77, 23.01], [6.26, 6.36, 23.55], [8.04, 7.9, 0.0], [9.83, 6.36, 1.13], [11.62, 4.77, 1.67], [11.62, 4.77, 23.01], [9.83, 6.36, 23.55], [-0.9, 3.19, 2.56], [0.9, 1.55, 3.41], [0.89, 3.96, 4.15], [-0.91, 2.35, 4.97], [0.9, 0.75, 5.79], [0.88, 3.15, 6.52], [2.72, 1.52, 7.38], [0.86, -0.04, 8.17], [0.89, 2.37, 8.83], [2.59, 0.79, 9.81], [-2.35, 1.9, 11.22], [2.6, 0.13, 12.31], [0.94, 1.6, 13.55], [-0.84, 3.29, 13.71], [2.74, 0.79, 14.91], [0.88, 2.47, 15.75], [0.9, 0.04, 16.48], [2.69, 1.63, 17.29], [0.89, 3.22, 18.12], [0.89, 0.81, 18.89], [-0.89, 2.41, 19.71], [0.89, 4.01, 20.52], [0.9, 1.58, 21.27], [-0.89, 3.21, 22.12], [2.68, 3.2, 2.57], [4.47, 1.55, 3.41], [4.47, 3.98, 4.16], [2.69, 2.36, 4.98], [4.49, 0.74, 5.82], [4.48, 3.15, 6.56], [6.26, 1.53, 7.4], [4.53, -0.07, 8.33], [4.5, 2.35, 8.95], [6.39, 0.72, 9.88], [2.78, 3.15, 10.68], [4.47, 1.41, 11.16], [6.34, 0.34, 12.38], [4.44, 1.71, 13.42], [2.68, 3.26, 14.06], [6.24, 0.85, 14.89], [4.47, 2.46, 15.74], [4.5, 0.02, 16.47], [6.26, 1.64, 17.3], [4.47, 3.24, 18.11], [4.48, 0.82, 18.88], [2.68, 2.42, 19.7], [4.47, 4.01, 20.52], [4.47, 1.58, 21.27], [2.68, 3.21, 22.12], [0.89, 7.19, 2.57], [2.68, 5.56, 3.41], [2.67, 7.96, 4.16], [0.88, 6.35, 4.99], [2.67, 4.75, 5.78], [2.66, 7.14, 6.56], [4.47, 5.56, 7.36], [2.71, 3.92, 8.16], [2.67, 6.33, 8.92], [4.5, 4.74, 9.74], [0.79, 7.05, 10.94], [2.78, 5.62, 11.21], [4.47, 4.09, 12.37], [2.71, 5.7, 13.49], [0.85, 7.24, 13.95], [4.47, 4.82, 14.92], [2.66, 6.46, 15.74], [2.65, 4.05, 16.49], [4.47, 5.63, 17.3], [2.67, 7.22, 18.11], [2.67, 4.82, 18.88], [0.88, 6.41, 19.7], [2.68, 8.0, 20.52], [2.68, 5.58, 21.27], [0.89, 7.21, 22.12], [6.26, 3.2, 2.56], [8.04, 1.55, 3.41], [8.04, 3.96, 4.16], [6.26, 2.37, 4.98], [8.02, 0.74, 5.8], [8.04, 3.16, 6.56], [9.79, 1.54, 7.37], [7.98, -0.12, 8.2], [8.03, 2.38, 8.93], [9.72, 0.63, 9.73], [6.21, 3.12, 10.71], [9.82, 0.05, 12.37], [8.06, 1.71, 13.48], [6.23, 3.26, 14.05], [9.81, 0.83, 14.9], [8.06, 2.48, 15.73], [8.02, 0.04, 16.46], [9.83, 1.62, 17.3], [8.05, 3.23, 18.12], [8.04, 0.82, 18.88], [6.26, 2.42, 19.71], [8.05, 4.01, 20.52], [8.04, 1.58, 21.28], [6.26, 3.22, 22.12], [4.47, 7.2, 2.57], [6.26, 5.56, 3.4], [6.27, 7.96, 4.17], [4.47, 6.37, 4.97], [6.27, 4.77, 5.78], [6.28, 7.16, 6.58], [8.06, 5.56, 7.42], [6.24, 3.96, 8.17], [6.24, 6.43, 8.95], [7.91, 4.76, 9.78], [4.43, 7.28, 10.65], [6.16, 5.66, 11.21], [7.84, 4.17, 12.36], [6.24, 5.69, 13.48], [4.48, 7.24, 14.07], [8.13, 4.82, 14.78], [6.29, 6.44, 15.74], [6.29, 4.05, 16.48], [8.08, 5.62, 17.26], [6.28, 7.22, 18.1], [6.27, 4.82, 18.88], [4.47, 6.41, 19.7], [6.26, 8.0, 20.52], [6.26, 5.58, 21.27], [4.47, 7.21, 22.12], [8.05, 7.2, 2.57], [9.83, 5.55, 3.41], [9.83, 7.96, 4.18], [8.05, 6.36, 4.98], [9.82, 4.74, 5.8], [9.81, 7.12, 6.62], [11.59, 5.51, 7.41], [9.82, 3.95, 8.26], [9.85, 6.28, 9.17], [11.72, 4.69, 9.81], [8.3, 6.91, 11.1], [9.79, 3.99, 10.99], [11.83, 4.21, 12.36], [9.86, 5.74, 12.92], [8.1, 7.25, 13.87], [11.55, 4.84, 14.81], [9.82, 6.43, 15.58], [9.83, 4.03, 16.45], [11.59, 5.62, 17.26], [9.84, 7.22, 18.07], [9.83, 4.81, 18.89], [8.06, 6.41, 19.69], [9.83, 8.0, 20.5], [9.83, 5.58, 21.27], [8.05, 7.21, 22.12], [0.56, 1.92, 11.23]]}, "notes_on_the_results": {"doubts": ["For Mo in place of Cu, with one Cu vacancy, at the boundary: its highest hop along [1-20] moves 3 atoms at once, by 6.9 Å in all, in a cell only 8.8 Å wide, so its barrier may depend on that width.", "For Mo as an interstitial, or on a site beside an interstitial Cu atom, at the boundary: at its highest point in either direction the two sides have sheared by 0.4 Å, which one defect couldn't do to a wide boundary, so that barrier may depend on the cell's width.", "For Mo as an interstitial, or on a site beside an interstitial Cu atom, at the boundary: its highest hop along [001] moves 6 atoms at once, by 14.5 Å in all, in a cell only 8.8 Å wide, so its barrier may depend on that width.", "For Mo as an interstitial, or on a site beside an interstitial Cu atom, at the boundary: its highest hop along [1-20] moves 6 atoms at once, by 14.5 Å in all, in a cell only 8.8 Å wide, so its barrier may depend on that width."]}, "run_times": ["search for forms and paths on the learned potential PET-MAD, 24 runs (107 to 181 atoms): 1 to 4,255 s each on 8 vCPUs (AMD EPYC, AMD EPYC 9755, Intel Xeon).", "search for forms and paths on the learned potential PET-MAD, 2 runs (179 to 181 atoms): 2,529 to 6,959 s each on 16 vCPUs (Intel Xeon 6975P-C, Intel Xeon Platinum 8375C).", "force constants on the learned potential PET-MAD, from which DFT's optimiser starts, 35 runs (179 to 181 atoms): 66 to 252 s each on 8 vCPUs (AMD EPYC 9755).", "r²SCAN relaxations of forms, paths and saddles in the DFT code, 41 runs (179 to 181 atoms): 15 to 306 s each on one H100.", "r²SCAN single point, with a search for lower electronic states, in the DFT code, 27 runs (107 to 181 atoms): 32 to 108 s each on one H100.", "PBEsol stresses of the perfect crystal, for its lattice, in the DFT code (1 atoms): 4 s on 16 vCPUs (AMD EPYC).", "PBEsol single point, with a search for lower electronic states, in the DFT code, 13 runs (107 to 181 atoms): 21 to 77 s each on one H100.", "RPBE stresses of the perfect crystal, for its lattice, in the DFT code (1 atoms): 5 s on 16 vCPUs (AMD EPYC).", "RPBE single point, with a search for lower electronic states, in the DFT code, 13 runs (107 to 181 atoms): 25 to 72 s each on one H100.", "r²SCAN single point, with a search for lower electronic states, in the DFT code, 2 runs (108 to 180 atoms): 371 to 819 s each on 16 vCPUs (AMD EPYC).", "PBEsol single point, with a search for lower electronic states, in the DFT code (180 atoms): 609 s on 16 vCPUs (AMD EPYC).", "RPBE single point, with a search for lower electronic states, in the DFT code (180 atoms): 500 s on 16 vCPUs (AMD EPYC).", "r²SCAN relaxations of forms, paths and saddles in the DFT code, 8 runs (107 to 108 atoms): 783 to 1,714 s each on 8 vCPUs (AMD EPYC 9755).", "PBEsol single point, with a search for lower electronic states, in the DFT code (108 atoms): 311 s on 8 vCPUs (AMD EPYC).", "RPBE single point, with a search for lower electronic states, in the DFT code (108 atoms): 339 s on 8 vCPUs (AMD EPYC)."]}